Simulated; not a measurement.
{"formula": "FeCo3Al4", "space_group": "P4/mmm", "property": "Raman spectrum", "method": {"name": "harmonic modes at Γ, from force constants by displacements in r²SCAN", "program": "The DFT code, with our own scripts for the modes and their symmetries", "known_error": "In our tests on 8 metals, half of 23 measured Raman lines were met within 2.1%, but three were 13 to 15% off."}, "notes": ["The lines' areas aren't calculated.", "Scattering by magnons is left out.", "The k-points can move a metal's low modes far: in our tests a denser mesh raised one by half in one metal, and made a large imaginary one real in another.", "The remaining notes are on the crystal's structure and ground state.", "r²SCAN puts the magnetic metals Cr, Fe and Co too low in energy beside many of their compounds, so one that has been made can seem unstable, most of all where that element is among its competing phases.", "r²SCAN can give a metal moments that are too large, or that the real one lacks, and can choose the wrong order."], "caution": "Some of these results are doubtful; see the notes after them.", "values": {"lines_allowed_by_symmetry": 6, "strongest_line_cm-1": null, "strongest_line_percent_of_area": null, "strongest_line_efficiency_1e-9_per_cm_per_sr": null, "total_efficiency_1e-9_per_cm_per_sr": null, "lines": [{"frequency_cm-1": 122, "symmetry": "Eg", "kinetic_energy_and_motion": "Co 69%, Al 31%"}, {"frequency_cm-1": 160, "symmetry": "A1g", "kinetic_energy_and_motion": "Co 76%, Al 24%"}, {"frequency_cm-1": 280, "symmetry": "Eg", "kinetic_energy_and_motion": "Al 93%"}, {"frequency_cm-1": 325, "symmetry": "Eg", "kinetic_energy_and_motion": "Al 77%, Co 23%"}, {"frequency_cm-1": 368, "symmetry": "A1g", "kinetic_energy_and_motion": "Al 82%, Co 18%"}, {"frequency_cm-1": 405, "symmetry": "A1g", "kinetic_energy_and_motion": "Al 95%"}], "optical_modes_by_where_symmetry_allows_them": {"Raman": "3A1g + 3Eg", "infrared": "4A2u + 4Eu"}}, "structure": {"cell": {"a": 2.796, "c": 11.934}, "sites": [["Fe", "1a", 0, 0, 0], ["Co", "1b", 0, 0, 0.5], ["Co", "2g", 0, 0, 0.2575], ["Al", "2h", 0.5, 0.5, 0.1355], ["Al", "2h", 0.5, 0.5, 0.3783]], "relaxed_in": "r²SCAN", "starting_structure": "a calculated one from the Alexandria database"}, "ground_state": {"method": "r²SCAN", "program": "dft", "energy_above_hull_meV_per_atom": 9, "magnetic_order": "antiferromagnetic"}, "notes_on_the_results": {"notes": ["In r²SCAN the crystal has no gap, so any laser would be in resonance.", "A separate calculation of its harmonic spectrum, by frozen waves, found no imaginary mode at its own wavevectors."]}, "run_times": {"this_property": ["r²SCAN finite-difference Γ-point phonons with their ground state (16 atoms, 486 k-points, spin-polarised): 23 min on 16 vCPUs (Intel Xeon)."]}}